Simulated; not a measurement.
{"formula": "AuRuF6", "space_group": "R-3", "property": "surface energy and band edges", "of": {"face": "(0 1 -1 2)", "termination": "F, with 2 F at 1.02 Å beneath it as cut"}, "method": {"name": "r²SCAN on a slab", "program": "dft"}, "notes": ["Those differ slightly, which adds to the error of any difference between the runs, and can by itself fail a check.", "The cut breaks 6.6 Au–F (2.38 Å) bonds per nm², for the two new faces together.", "The slab is bare and stoichiometric. A learned potential (PET-OMat) chose its cut and starting positions, from which r²SCAN relaxed it.", "The values leave out spin–orbit coupling.", "The remaining notes are on the crystal's structure and ground state.", "The ground state's two gaps alone don't show whether spin–orbit coupling has inverted the bands.", "With spin–orbit coupling a gap in r²SCAN is usually too narrow, unless the bands are inverted, so it needn't be nearer the real one than the gap without.", "The magnetic orders were compared without spin–orbit coupling, which is strong on Ru, and can change which is lowest.", "r²SCAN can choose the wrong magnetic order, or give one to a crystal that really has none."], "caution": "Some of these results are doubtful; see the notes after them.", "structure": {"cell": {"a": 5.177, "c": 15.003}, "sites": [["Au", "3a", 0, 0, 0], ["Ru", "3b", 0, 0, 0.5], ["F", "18f", 0.0241, 0.3075, 0.4265]], "relaxed_in": "r²SCAN", "starting_structure": "a calculated one from the Alexandria database", "slab": {"atoms": 24, "thickness_A": 11.5, "surface_cell": {"a": 5.18, "b": 5.83, "gamma": 90.0}}}, "values": {"surface_energy_J_per_m2": null, "ionisation_energy_eV": null, "electron_affinity_eV": null}, "ground_state": {"method": "r²SCAN", "program": "dft", "energy_above_hull_meV_per_atom": 46, "magnetic_order": "ferromagnetic", "kind_of_order_is_decided_in_this_method": false}, "notes_on_the_results": {"notes": ["More than 3.5 Å below the face, neighbouring atoms move 0.5 Å against each other as the slab relaxes, so it may no longer be a piece of this crystal. So its figures are unreliable, and none is given as a value.", "The remaining notes are on the crystal's structure and ground state.", "The magnetic order is undecided, since the lowest states are too close to rank with confidence.", "The gap depends on the order: in r²SCAN and on the same k-points, another state, with opposed spins and no net moment, has a gap that is 0.19 eV wider.", "Without a U, the gap in r²SCAN of a compound with moments on an open d shell can be several times too narrow."], "on_the_method": {"known_error": "None applies, since it gives no value."}}, "run_times": {"this_property": ["The learned potential PET-OMat, first guess at the structure, which DFT may not use (8 atoms): 9 s on 4 vCPUs (AMD EPYC).", "The learned potential PET-OMat, screening and relaxations of candidate slabs, 3 runs (at most 96 atoms): from 2.0 min (1 face) to 9.9 min (14 faces) on 16 vCPUs (AMD EPYC), summing to 15 min.", "r²SCAN relaxation in a fixed cell, 8 runs (spin-polarised, cell with vacuum): from 42 s (32 atoms, 12 k-points, 6 steps) to 4.0 min (80 atoms, 15 k-points, 9 steps) on 16 vCPUs (AMD EPYC), summing to 12 min.", "r²SCAN single point, 12 runs (spin-polarised): from 12 s (16 atoms, 144 k-points) to 2.4 min (80 atoms, 18 k-points, cell with vacuum) on 16 vCPUs, summing to 10 min.", "r²SCAN single point with band energies, 3 runs (spin-polarised, cell with vacuum): from 83 s (48 atoms, 20 k-points, bands at 29 k-points) to 3.1 min (80 atoms, 18 k-points, bands at 22 k-points) on 16 vCPUs (AMD EPYC), summing to 5.9 min.", "r²SCAN single point with band energies, 2 runs (8 atoms, bands at 1 k-point, spin-polarised): 7 s (4×4×4 k-mesh) and 11 s (196 k-points) on 4 vCPUs (Intel Xeon).", "HSE06 single point with band energies (8 atoms, 4×4×4 k-mesh, bands at 2 k-points, spin-polarised): 25 s on 16 vCPUs (AMD EPYC).", "PBEsol+U single point, 6 runs (8 atoms, 25 k-points, spin-polarised): 5 to 10 s each on 4 vCPUs (AMD EPYC), summing to 42 s.", "PBEsol+U search for the lowest filling of the orbitals (8 atoms, 25 k-points, spin-polarised, light settings): 37 s on 4 vCPUs (AMD EPYC).", "HSE06 single point with band energies (8 atoms, 4×4×4 k-mesh, bands at 2 k-points, spin-polarised): 35 s on 16 vCPUs (AMD EPYC).", "HSE06 single point, 2 runs (32 atoms, 9 k-points, spin-polarised, cell with vacuum): 2.2 to 4.5 min each on 16 vCPUs.", "Together these used 14 vCPU-hours.", "These runs were for 4 cuts of its faces together."]}}